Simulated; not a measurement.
{"formula": "K2CuAs", "space_group": "Cmcm", "property": "dielectric response", "method": {"name": "r²SCAN perturbation theory for the field, and r²SCAN+rVV10 finite displacements for the vibrations, at 0 K", "program": "dft", "known_error": "In our tests against measurements, in r²SCAN, electronic permittivities over 5, in transition metals' compounds, were typically 16% too high (12 crystals), and static ones under 20 in those compounds were 13% off (10, mostly measured at room temperature)."}, "notes": ["In our tests on crystals that have gaps under 1.5 eV and no Pb or Bi, the electronic permittivity was up to 40% off.", "Our six compounds of Cu had electronic permittivities 15 to 38% too high.", "The indices and the reflectance, at normal incidence, hold well below the gap and above the vibrations, and the polarisability is by Clausius and Mossotti's relation. A single permittivity is a mean over directions, and the single index and the reflectance follow from the mean electronic permittivity. The principal indices are listed lowest first, and the birefringence is their spread.", "Tensors have x along a and y in the plane of a and b, and a Born tensor is that of the atom at its site's listed position, with a row for each direction of the field.", "The listed frequencies are harmonic, at Γ and transverse, with each degenerate set given once. Stability away from Γ wasn't calculated.", "The remaining notes are on the crystal's structure and ground state.", "The gap in r²SCAN+rVV10 is typically 20 to 30% too narrow, by our tests."], "caution": "Some of these results are doubtful; see the notes after them.", "values": {"static_permittivity": 10.1, "electronic_permittivity": 5.98, "ionic_permittivity": 4.09, "refractive_index": 2.45, "principal_refractive_indices": [2.16, 2.447, 2.702], "birefringence": 0.542, "reflectance_below_the_gap": 0.176, "electronic_polarisability_Å3_per_formula_unit": 16.1, "static_permittivity_tensor": [[7.64, 0, 0], [0, 11.7, 0], [0, 0, 10.8]], "electronic_permittivity_tensor": [[4.66, 0, 0], [0, 5.99, 0], [0, 0, 7.3]], "born_charges_e": [{"site": "K", "mean": 1.06, "tensor": [[1.11, 0.12, 0], [0.24, 1.09, 0], [0, 0, 0.97]]}, {"site": "Cu", "mean": -0.01, "tensor": [[-0.77, 0, 0], [0, 0.34, -0.77], [0, -1.31, 0.4]]}, {"site": "As", "mean": -2.1, "tensor": [[-1.44, 0, 0], [0, -2.52, 0], [0, 0, -2.33]]}], "infrared_active_frequencies_cm-1": [66, 94, 99, 101, 108, 121, 133, 140, 254, 283], "permittivity_that_each_adds": [0.54, 0.23, 0.97, 1.25, 0.0, 0.34, 0.02, 0.42, 0.21, 0.11], "other_optical_frequencies_cm-1": [71, 94, 96, 98, 105, 106, 130, 137, 149, 172, 199], "highest_polar_longitudinal_frequency_cm-1": 292}, "structure": {"cell": {"a": 9.944, "b": 7.527, "c": 5.786}, "sites": [["K", "8g", 0.169, 0.3544, 0.25], ["Cu", "4a", 0, 0, 0], ["As", "4c", 0, 0.7589, 0.25]], "relaxed_in": "r²SCAN+rVV10", "starting_structure": "a calculated one from the Materials Project"}, "ground_state": {"method": "r²SCAN+rVV10", "program": "dft", "energy_above_hull_meV_per_atom": 0, "magnetic_order": "none"}, "notes_on_the_results": {"notes": ["The least direct gap is only 1.42 eV in r²SCAN+rVV10, whose gaps are usually too narrow, so the electronic permittivity and the figures that grow with it may be too large. In our tests r²SCAN's ε∞ was 7% above measurement in GaAs, but 29% in Cu₂O, whose band edge has d states.", "Of the 4.09 that the ions add to the mean permittivity, 1.25 comes from the vibration at 101 cm⁻¹ (kinetic energy 58% K, 31% Cu and 11% As), 0.97 from that at 99 cm⁻¹ (63% K, 20% Cu and 16% As) and 0.54 from that at 66 cm⁻¹ (73% Cu and 20% As). The polar vibrations' mean frequency, weighted by what each adds and taken over inverse squares, is 98 cm⁻¹.", "The lowest optical vibration's kinetic energy is 73% Cu and 20% As, and the highest one's 65% Cu and 35% As.", "The structure's symmetry forbids piezoelectricity."]}, "run_times": {"this_property": ["r²SCAN+rVV10 finite-difference Γ-point phonons with their ground state (8 atoms, 96 k-points): 36 s on 16 vCPUs (AMD EPYC).", "r²SCAN DFPT permittivity and Born charges with their ground state (8 atoms, 96 k-points, further k-points of its own for the field's response): 41 s on 16 vCPUs (AMD EPYC).", "Together these used 21 vCPU-minutes."]}}